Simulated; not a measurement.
{"formula": "La4In3Ge", "space_group": "Pmm2", "property": "Bader charges", "method": {"name": "r²SCAN, with Bader's analysis of the density", "program": "our DFT code", "known_error": "In our tests on over 100 crystals, our DFT code's and VASP's mean charges of an element differed by 0.01 e in the median, and by about 0.3 e at most, in perchlorates, where our DFT code's match a calculation with all the electrons."}, "notes": ["Sites are numbered by element in the order of the structure's list, and are given only where an element's atoms differ by 0.05 e or more.", "A Bader charge is not an oxidation state: in a salt it's usually smaller, and in an alloy it also counts how the atoms share the space.", "Our own script averages the atoms' charges, and gives any maximum of the density on a bond between two like atoms of a non-metal or metalloid to those atoms.", "Electrons between the atoms, as in an electride, count as an atom's unless the density has a maximum there.", "The remaining notes are on the crystal's structure and ground state.", "r²SCAN can give a metal moments that are too large, or that the real one lacks, and can choose the wrong order."], "caution": "The crystal's structure or ground state is in some doubt; see the notes after the results.", "values": {"mean_charges_e": {"La": 1.31, "In": -1.23, "Ge": -1.54}, "charges_of_unlike_sites_e": {"In1": -1.31, "In2": -1.07, "In3": -1.32}, "mean_basin_volumes_Å3": {"La": 27.6, "In": 36.2, "Ge": 33.9}}, "structure": {"cell": {"a": 4.446, "b": 4.763, "c": 11.942}, "sites": [["La", "1a", 0, 0, 0], ["La", "1b", 0, 0.5, 0.4981], ["La", "1c", 0.5, 0, 0.2693], ["La", "1d", 0.5, 0.5, 0.7878], ["In", "1a", 0, 0, 0.7161], ["In", "1b", 0, 0.5, 0.2087], ["In", "1c", 0.5, 0, 0.5593], ["Ge", "1d", 0.5, 0.5, 0.0604]], "relaxed_in": "r²SCAN", "starting_structure": "a calculated one from the Alexandria database"}, "ground_state": {"method": "r²SCAN", "program": "our DFT code", "energy_above_hull_meV_per_atom": 42, "magnetic_order": "antiferromagnetic", "kind_of_order_is_decided_in_this_method": false}, "notes_on_the_results": {"notes": ["The remaining notes are on the crystal's structure and ground state.", "The magnetic order is undecided, since the lowest states are too close to rank with confidence."]}, "run_times": {"this_property": ["Our DFT code, r²SCAN single point with Bader charges (16 atoms, 216 k-points, spin-polarised): 2.0 min on 16 vCPUs (AMD EPYC)."]}}